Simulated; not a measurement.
{"formula": "La2Pt3Al4Si2", "space_group": "Cmmm", "property": "optical response and colour of a metal", "method": {"name": "r²SCAN", "program": "dft", "known_error": "In our tests on 21 metals, its reflectance near 633 nm missed the measured one by 4 percentage points in the median, but by 19 to 28 in copper, TiN and AuAl₂, and in an earlier test by 38 in VN."}, "notes": ["The spectrum is that of independent particles, without local fields or spin–orbit coupling. The free electrons' damping isn't calculated, but taken as 0.1 eV. The transitions between bands are smeared by 0.1 eV, and their lifetimes, which would smooth peaks and dips, are left out.", "A reflectance is a flat surface's at normal incidence, and the colour is that of its mirror reflection in daylight. They and ε are means over polarisations. The film is free-standing and has that mean ε, and the sunlight is AM1.5G. The sphere is far smaller than the wavelength, and a value for a range is a mean over photon energy.", "r²SCAN misplaces the f levels of La, so the transitions from or to them are unreliable.", "The lowest plasmon is taken as the first energy at which ε₁ rises through zero with an ε₂ under 2, or under 5 if that zero is sharp. The strongest peak of energy loss can lie far higher. Over 8 eV ε₁ often grazes zero, so the plasmon can be many eV wide, and another zero could have counted. Its energy hasn't been tested against measurement."], "values": {"unscreened_plasma_energy_of_free_electrons_eV": 4.59, "least_unscreened_plasma_energy_over_polarisations_eV": 3.06, "polarisation_of_plasmon_and_onset": "along a", "lowest_plasmon_eV": 14.93, "interband_onset_eV": null, "reflectance_percent": {"450 nm": 42, "550 nm": 49, "633 nm": 55, "650 nm": 55}, "permittivity_at_633_nm": {"ε1": -4.4, "ε2": 13}, "interband_ε2": {"0.5 eV": 84, "0.75 eV": 45, "1 eV": 28, "1.25 eV": 23, "1.5 eV": 16, "2 eV": 12, "3 eV": 9.9, "5 eV": 8.1}, "plasmonic_quality_−ε1/ε2_at_633_nm": 0.35, "colour_CIELAB": {"L*": 76, "a*": 4, "b*": 8, "C*": 9}, "sunlight_absorbed_by_an_opaque_piece_percent": 39, "daylight_through_a_10_nm_film_percent": 37, "width_of_hyperbolic_range_eV": 0.0, "absorption_of_a_small_sphere_in_water_um2_per_um3": {"400 to 700 nm": 22, "700 to 1350 nm": 6.6}, "mean_interband_ε2_from_800_to_2500_nm": 35}, "structure": {"cell": {"a": 4.18, "b": 23.97, "c": 4.28}, "sites": [["La", "4i", 0, 0.1744, 0], ["Pt", "2a", 0, 0, 0], ["Pt", "4j", 0, 0.3785, 0.5], ["Al", "4i", 0, 0.4395, 0], ["Al", "4j", 0, 0.0594, 0.5], ["Si", "4j", 0, 0.277, 0.5]], "relaxed_in": "r²SCAN", "starting_structure": "a calculated one, made by putting other elements into a structure from the Materials Project or the Crystallography Open Database and relaxing it with the learned potential PET-OMat"}, "ground_state": {"method": "r²SCAN", "program": "dft", "energy_above_hull_meV_per_atom": 18, "magnetic_order": "none"}, "notes_on_the_results": {"notes": ["The free electrons' plasma energy is 4.59 eV (5.3 along a, 3.1 along b and 5.0 along c). The plasmon is given for light polarised along a, where the crystal conducts best. That polarisation's ε₁ first rises through zero at 2.62 eV, but with an ε₂ of 10 that is too damped to count as a plasmon. The lowest zero that is sharp, or has little loss, is the plasmon at 14.93 eV.", "For light polarised along a, the ε₂ of the transitions between bands is already over 1 at 0.3 eV, the lowest energy that is looked at, so no onset is given. A clear window, in which it stays under 1 just above the plasmon, is looked for only where the plasmon lies under 5 eV.", "At 633 nm, by axis, ε is −8.0 + 14i along a, −6.3 + 11i along b and 1.0 + 12i along c. Depending on the polarisation, it reflects 62% along a, 59% along b and 44% along c, a contrast of 18 points.", "The absorption of a small sphere of it in water has no strong, clear peak between 0.5 and 5 eV, but rises to 61 μm² per μm³ by 5 eV. The sphere's plasmon needs ε₁ near −3.5 and a small ε₂.", "From 2.34 eV to 3.64 eV, ε₁ is negative for one polarisation and positive for another, and that is the widest of several such stretches. But to count as hyperbolic it has to be larger in size than ε₂ in both, and no such range is 0.05 eV wide. Within that stretch it comes nearest at 3.24 eV, where ε is −1.7 + 9.4i along a, 2.4 + 12i along b and 1.1 + 7.7i along c."]}, "run_times": {"this_property": ["r²SCAN single point with independent-particle optics (11 atoms, 384 k-points, 192-point k-mesh for the optics, 153 bands, k·p interpolation between the k-points): 2.2 min on 4 vCPUs (AMD EPYC)."]}}